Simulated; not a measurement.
{"formula": "GdTaO4", "space_group": "P2/c", "property": "surface energy and band edges", "of": {"face": "(0 1 0)", "termination": "2 O, with Gd at 0.81 Å beneath it as cut"}, "method": {"name": "r²SCAN on a slab, with HSE06 for the band edges that are marked so", "program": "dft", "known_error": "Magnets with a gap are untested, and on ten faces of other crystals ionisation energies were on average 0.8 eV too low in r²SCAN and 0.4 eV off in HSE06, and up to 1.7 and 1.1 too low."}, "notes": ["The slab was started in the crystal's magnetic order, and no other was tried at the face.", "The band edges are the crystal's own, and leave out the face's states in the gap.", "The moments are sizes, for each element's outermost atoms, however deep those lie. Each is within a sphere whose radius is about 0.4 of its atom's shortest bond, so a change in that bond at the face changes the value by that alone.", "The cut breaks 14.6 Gd–O (2.39 Å) bonds per nm², for the two new faces together.", "The slab's atoms weren't shaken in DFT, so any distortion that orders the orbitals at the face may have been missed. In our tests with a U on six faces whose ions have a choice of orbitals, shaking lowered two surface energies, by 12 and 23%.", "The slab is bare and stoichiometric. A learned potential (PET-OMat, with Tb for Gd) chose its cut and starting positions, from which r²SCAN relaxed it, with its middle held. A reconstruction may have been missed.", "The values leave out spin–orbit coupling.", "The remaining notes are on the crystal's structure and ground state.", "In a wide-gap oxide of Ti, V, Nb, Ta, Mo or W, the gap in r²SCAN is typically 0 to 15% below the measured edge of absorption, by our tests.", "r²SCAN can choose the wrong magnetic order, or give one to a crystal that really has none."], "structure": {"cell": {"a": 5.167, "b": 5.514, "c": 5.356, "beta": 96.68}, "sites": [["Gd", "2e", 0, 0.2342, 0.25], ["Ta", "2f", 0.5, 0.6914, 0.25], ["O", "4g", 0.2534, 0.0876, 0.604], ["O", "4g", 0.2713, 0.437, 0.9921]], "relaxed_in": "r²SCAN", "starting_structure": "a calculated one from the Materials Project", "slab": {"atoms": 36, "thickness_A": 16.5, "surface_cell": {"a": 5.17, "b": 5.36, "gamma": 96.7}}}, "values": {"surface_energy_J_per_m2": 0.81, "ionisation_energy_eV": 7.74, "electron_affinity_eV": 3.23, "ionisation_energy_hse06_eV": 8.51, "electron_affinity_hse06_eV": 2.85, "gap_at_face_eV": 4.4, "filled_surface_states_above_valence_top_eV": 0.11, "tensile_surface_stress_averaged_over_directions_N_per_m": 1.3, "outer_atoms_move_out_from_slab_middle_A": {"O": 0.0}, "moment_within_spheres_of_topmost_atoms_μB": {"Gd": 6.84}, "their_moment_within_spheres_in_the_crystal_μB": {"Gd": 6.87}}, "ground_state": {"method": "r²SCAN", "program": "dft", "energy_above_hull_meV_per_atom": 0, "magnetic_order": "antiferromagnetic"}, "run_times": {"this_property": ["The learned potential PET-OMat, first guess at the structure, which DFT may not use (12 atoms): 10 s on 4 vCPUs (Intel Xeon).", "The learned potential PET-OMat, screening and relaxations of candidate slabs, 3 runs (at most 96 atoms): from 94 s (1 face) to 4.7 min (12 faces) on 16 vCPUs, summing to 8.0 min.", "r²SCAN relaxation in a fixed cell, 6 runs (spin-polarised, cell with vacuum): from 1.7 min (24 atoms, 12 k-points, 5 steps) to 17 min (48 atoms, 9 k-points, 7 steps) on 16 vCPUs, summing to 46 min.", "r²SCAN single point, 8 runs (spin-polarised, cell with vacuum): from 23 s (24 atoms, 9 k-points) to 3.4 min (72 atoms, 9 k-points) on 16 vCPUs, summing to 11 min.", "r²SCAN single point, 4 runs (spin-polarised): from 29 s (12 atoms, 72 k-points) to 51 s (24 atoms, 9 k-points, cell with vacuum) on 4 vCPUs (AMD EPYC), summing to 2.8 min.", "r²SCAN single point with band energies, 3 runs (spin-polarised, cell with vacuum): from 2.8 min (36 atoms, 16 k-points, bands at 38 k-points) to 9.4 min (72 atoms, 9 k-points, bands at 20 k-points) on 16 vCPUs (AMD EPYC), summing to 16 min.", "r²SCAN single point with band energies, 2 runs (12 atoms, bands at 1 k-point, spin-polarised): 29 s (36 k-points) and 36 s (54 k-points) on 4 vCPUs (Intel Xeon).", "HSE06 single point with band energies (12 atoms, 36 k-points, bands at 5 k-points, spin-polarised): 1.7 min on 16 vCPUs (AMD EPYC).", "HSE06 single point, 3 runs (spin-polarised, cell with vacuum): from 6.3 min (24 atoms, 9 k-points) to 41 min (48 atoms, 4 k-points) on 16 vCPUs, summing to 55 min.", "Together these used 37 vCPU-hours.", "These runs were for 3 cuts of its faces together."]}}